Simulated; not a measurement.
{"formula": "TlIBr2", "space_group": "R-3m", "property": "electric field gradients and quadrupole couplings", "method": {"name": "r²SCAN+rVV10", "program": "dft", "known_error": "In our tests on 74 crystals, 83 quadrupole couplings of various elements lay typically 10% from the measured ones, and within 25% four times in five, though small ones can be far off."}, "notes": ["The gradients are for atoms at rest. Vzz is the tensor's principal value of largest size. A coupling is the size of eQVzz/h, for the isotope's tabulated quadrupole moment Q (Stone, IAEA, INDC(NDS)-0833, 2021).", "Spin–orbit coupling is left out, which can move the gradients at and beside Tl and I. In our tests it moved some heavy elements' by next to nothing, and Bi's in Bi₂Se₃ by over half.", "We haven't compared a gradient at Tl with measurement, so the known error doesn't cover it.", "The remaining notes are on the crystal's structure and ground state.", "The gap of a halide in r²SCAN+rVV10 is typically 25 to 35% too narrow, by our tests.", "With spin–orbit coupling a gap in r²SCAN+rVV10 is usually too narrow, so it needn't be nearer the real one than the gap without."], "values": {"sites": {"Tl": {"Vzz_1e21_V_per_m2": 1.8, "asymmetry": 0.0}, "I": {"Vzz_1e21_V_per_m2": 180, "asymmetry": 0.0, "isotope": "127I", "quadrupole_coupling_size_MHz": 2987, "highest_NQR_line_MHz": 896}, "Br": {"Vzz_1e21_V_per_m2": 41.0, "asymmetry": 0.0, "Vzz_axis": "along c (towards a neighbouring I)", "isotope": "79Br", "quadrupole_coupling_size_MHz": 306, "highest_NQR_line_MHz": 153}}}, "structure": {"cell": {"a": 4.795, "c": 26.744}, "sites": [["Tl", "3a", 0, 0, 0], ["I", "3b", 0, 0, 0.5], ["Br", "6c", 0, 0, 0.3984]], "relaxed_in": "r²SCAN+rVV10", "starting_structure": "a calculated one from the Alexandria database"}, "ground_state": {"method": "r²SCAN+rVV10", "program": "dft", "energy_above_hull_meV_per_atom": 111, "magnetic_order": "none"}, "notes_on_the_results": {"notes": ["By Löwdin's projections, Br's p orbital along the axis of Vzz holds 1.52 electrons, and the two across it 1.87 each on average. These counts move charge from anions to cations, so they compare only between sites with like neighbours, and to about 0.03 electron. In our tests such counts followed large changes of a gradient, but not always those of about 10%."]}, "run_times": {"this_property": ["r²SCAN+rVV10 single point with electric field gradients (4 atoms, 256 k-points): 10 s on 4 vCPUs (Intel Xeon).", "r²SCAN+rVV10 single point (4 atoms, 256 k-points): 14 s on 4 vCPUs (Intel Xeon).", "Together these used 96 vCPU-seconds."]}}